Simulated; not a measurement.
{"formula": "CuAlO2", "space_group": "R-3m", "property": "the electronic and static permittivities, Born charges and optical vibrations at Γ", "method": {"name": "the dielectric response, starting from the crystal as relaxed in PBE", "program": "our DFT code", "run_in": "PBE", "as_run": ["Our DFT code calculated the response to a field and the vibrations at Γ by perturbation theory in PBE, for the relaxed crystal."], "by_quantity": ["birefringence: PBE, of the electrons alone, at long wavelengths; in size", "refractive index: PBE, of the electrons alone, at long wavelengths"], "in_general": "Perturbation theory gives the electronic permittivity and, except in most magnets, the Born charges. Where it can't take the ground state's functional, another stands in. Harmonic vibrations give the ions' part. Against measurements, r²SCAN's electronic permittivity was typically 5% off (HSE06's 2%), at worst 31% high or 66% low, and the top frequency 3%. Across 120 crystals, r²SCAN's static permittivity was typically 4% off below 20, and 21% above. Our DFT code gives the electrons' response and force constants. A repeat uses VASP. Our own scripts take slopes where runs give only forces or Berry phases, impose symmetry and sum rules, find the modes, and apply Gonze and Lee's formulas."}, "notes": ["Our DFT code calculated the response to a field and the vibrations at Γ by perturbation theory in PBE, for the relaxed crystal."], "values": {"electronic_permittivity": 5.59, "static_permittivity": 9.7, "refractive_index": 2.364, "birefringence": 0.322, "lowest_optical_vibration_at_Γ_in_cm⁻¹": 152, "highest_vibration_at_Γ_without_the_longitudinal_shift_in_cm⁻¹": 729, "highest_vibration_at_Γ_with_the_longitudinal_shift_in_cm⁻¹": 831}, "structure": {"cell": {"a": 2.882, "c": 17.094}, "sites": [["Cu", "3a", 0, 0, 0], ["Al", "3b", 0, 0, 0.5], ["O", "6c", 0, 0, 0.11]], "relaxed_in": "PBE", "starting_structure": "a calculated one from the Materials Project"}, "notes_on_the_results": {"notes": ["Electronic permittivity ε∞, with the ions held: 6.08 in the plane of a and b and 4.60 along c, with a mean of 5.59. Well below the gap and above the vibrations, the mean gives a refractive index of 2.364, and the birefringence is 0.322, with the lower index for a field along c.", "Born charges in e, as means over directions: Cu +1.06 (principal values +0.82, +0.82 and +1.55), Al +3.05, O −2.06.", "Static permittivity, with the ions free and the cell held: 10.9 in the plane of a and b and 7.34 along c, with a mean of 9.69. Of the 4.10 that the ions add to the mean, 3.00 comes from the vibration at 475 cm⁻¹ (kinetic energy 51% O and 48% Al) and 0.91 from that at 658 cm⁻¹ (62% O and 35% Al). The lowest vibration that adds 0.1 or more is at 152 cm⁻¹ (48% Cu, 30% Al and 22% O), and adds 0.19. The polar vibrations' mean frequency, weighted by what each adds and taken over inverse squares, is 417 cm⁻¹.", "Optical vibrations at Γ, without the longitudinal shift, in cm⁻¹: 152* (×2), 402 (×2), 441*, 475* (×2), 658*, 729. Those marked * are infrared-active. The lowest one's kinetic energy is 48% Cu, 30% Al and 22% O, and the highest one's 100% O. With the field that a long polar wave brings, the highest frequency in any direction is 831 cm⁻¹, and that vibration's kinetic energy is 63% O and 34% Al."]}, "run_times": {"this_calculation": ["Our DFT code, PBE DFPT Γ-point phonons, permittivity and Born charges with their ground state (4 atoms, 432 k-points, 576-point k-mesh for the field's response in a reduced basis): 94 s on 4 vCPUs (Intel Xeon)."]}}